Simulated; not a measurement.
{"title": "The residual resistivity of Ni3Al (L12) with a long-range order of 0.00", "composition, at.%": {"Al": 25.0, "Ni": 75.0}, "the perfect crystal": "Ni3Al (L12), Pm-3m (221)", "series": ["The residual resistivity of Ni3Al (L12) as it loses its order", "The residual resistivity of aluminides with a long-range order of about 0"], "method": "The Kubo–Greenwood formula, summed by our own script on the levels and velocities of plane-wave PAW DFT in VASP 6.6.1, in PBEsol, r²SCAN and LDA, all on structures that PBEsol relaxed at 400 eV on 2×2×2 k-points. Each method has one self-consistent run on each cell, on 8 other inequivalent k-points, at 400 eV, with a Gaussian smearing of 0.1 eV and the PBE PAW datasets Al and Ni. The moments are collinear and began parallel, but were free to turn over, and no other magnetic order was tried. Each spin's resistivity is fitted alone, and the two are combined in parallel, as if no spin flipped. PBEsol comes first, since r²SCAN tends to overestimate metals' moments. Since weak moments are easily lost, each run's charge first settled without spin, and moments of 0.4 μB on each Ni then had 20 steps of plain mixing, before Pulay's. The atoms' relaxation lacked that care, and may have had smaller moments or none. A periodic cell conducts perfectly by itself, so each one's conductivity, as a mean over directions, was summed with an added scattering rate η of 0.1 to 0.5 eV (a Lorentzian's half width), and fitted to 1/(ρ + aη) + cη. The result is the cells' mean ρ, and the extrapolation is our own. The atoms are at rest, so it leaves out phonons, as well as grain boundaries, surfaces, spin–orbit coupling and localisation beyond the cell.", "structures found by": "Three supercells of different shapes each had 52 Al and 156 Ni sites. In each, 39 random atoms of each element swapped places. The long-range order is 1 less the shares of each element's sites that hold the other, so that 0 is random. Each cell was shaken and relaxed on the learned potential PET-MAD, and PBEsol then relaxed its atoms and its cell. The disorder is frozen in, and wasn't annealed. We didn't calculate whether the crystal would hold so much, or would hold it in this form, so a real film may instead have other defects, clusters or a second phase.", "our tests": "We compared about 680 of our results with about 3 defects for each 100 sites, in PBEsol, with the dilute limit by another method and program, which they needn't match exactly. In hosts with ample carriers, about 530 defects with no spin gave a median of 0.99 times that limit, with four fifths between 0.78 and 1.22 times, and all between 0.3 and 2.5. Another 70 weak scatterers, whose limit is under 5 µΩ·cm, gave 0.8 to 2.3 times, and 34 that were run with spin 0.2 to 1.9. In semimetals and other hosts with few carriers, 46 gave 0.1 to 3.3 times. That leaves out the cases that we call unresolved and ten whose guests lay in another place, and no larger amount was compared. The functionals share these errors, so their spread is no bound on them.", "lab check": "This method narrowly passed its lab check on crystals. r²SCAN (or PBEsol, for three with moments) was off by a factor of 1.32 on average, where our limit for passing is 1.35, against the measured residual resistivities of 21 crystals with 2 to 26% of vacancies or solutes. It gave 0.6 to 1.3 times the measured value, but 3.5 times for one nitride whose perfect crystal is unstable. It put in the right order all ten pairs that differ only in amount, and whose measured values differ by over 20%. None had interstitials or exchanged atoms, and none was of NiAl, TiN, Ru, Mo, Rh or Ir.", "doubts": ["Its moments began parallel, and its electrons' spins never flip. Unaligned moments or spin–orbit coupling could raise the value. r²SCAN tends to overestimate metals' moments.", "Some of these results are doubtful; see the notes after them."], "results": {"PBEsol": {"the residual resistivity, in µΩ·cm": 51.1, "the same from each cell alone, µΩ·cm": [50.4, 51.1, 51.7], "the same from η of 0.2 to 0.6 eV, µΩ·cm": 54.9, "the same for each spin alone, along the starting moments and against them, as a mean over the cells with spin, µΩ·cm": [97, 110], "the perfect crystal's states there": 0.9}, "r²SCAN": {"the residual resistivity, in µΩ·cm": 48.3, "the same from each cell alone, µΩ·cm": [47.8, 48.2, 49.0], "the same from η of 0.2 to 0.6 eV, µΩ·cm": 50.4, "the same for each spin alone, along the starting moments and against them, as a mean over the cells with spin, µΩ·cm": [69, 160], "the perfect crystal's states there": 0.55}, "LDA": {"the residual resistivity, in µΩ·cm": 49.8, "the same from each cell alone, µΩ·cm": [49.6, 49.5, 50.5], "the same from η of 0.2 to 0.6 eV, µΩ·cm": 53.9, "the same for each spin alone, along the starting moments and against them, as a mean over the cells with spin, µΩ·cm": [98, 100], "the perfect crystal's states there": 1.2}}, "the methods' range, as % of their mean": 6, "the relaxed cells, in PBEsol": {"density, g/cm³": 7.65, "the perfect crystal's density, g/cm³": 7.77, "swelling over the perfect crystal with as many sites, % by volume (unsure by 0.5 points or more)": 1.5, "the largest principal strain of any cell against the perfect crystal, at equal volumes, % (unsure by up to 2 points)": 0.6, "shortest and typical distance from an atom of the first element to the nearest of the second, Å": {"Al–Al": [2.5, 2.59], "Al–Ni": [2.32, 2.39], "Ni–Ni": [2.39, 2.44]}}, "the first cell": {"vectors, Å": [[-0.014, -10.636, -7.052], [-0.01, -7.059, 10.531], [-14.172, -0.019, 0.001]]}, "notes_on_the_results": {"doubts": ["Any ferromagnetism of this crystal is weak, depends on the functional, and may not be the real crystal's."]}, "run_times": ["relaxations with the learned potential PET-MAD, and not DFT, 4 runs (208 atoms): 23 to 46 s each on 4 vCPUs (Intel Xeon).", "PBEsol test for moments, in VASP, 4 runs (208 atoms): 2,523 to 4,503 s each on 32 vCPUs (AMD EPYC, Intel Xeon).", "PBEsol relaxation, in VASP, 4 runs (208 atoms): 1,809 to 9,187 s each on 32 vCPUs (AMD EPYC, Intel Xeon).", "r²SCAN single point with optical matrix elements, in VASP, 6 runs (208 atoms): 9,813 to 19,528 s each on 32 vCPUs (AMD EPYC, Intel Xeon).", "PBEsol single point with optical matrix elements, in VASP, 6 runs (208 atoms): 6,521 to 10,419 s each on 32 vCPUs (AMD EPYC, Intel Xeon).", "LDA single point with optical matrix elements, in VASP, 6 runs (208 atoms): 4,674 to 8,086 s each on 32 vCPUs (AMD EPYC, Intel Xeon)."]}